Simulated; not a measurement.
{"formula": "Zn3InGa3", "space_group": "P6_3/mmc", "property": "relaxed structure and formation energy", "method": {"name": "r²SCAN", "program": "dft", "known_error": "On alloys and other crystals with few anions or none in our tests, it missed measured formation enthalpies by 0.05 eV per atom and volumes by 1.5% on average. Its competing phases and elements may have used any of our builds. Put on one zero, their energies agreed within 0.13 meV per atom in nine of ten, but about one magnetic run in fifty ended in another state."}, "notes": ["A learned potential took the relaxation's first steps, and DFT finished it. No distortion of lower symmetry was looked for, except any that an order of spins or orbitals brings, so the crystal may be unstable against one.", "The hull is built from a list of measured and predicted phases of these elements, in the same method. Most of those were relaxed by a learned potential and then loosely by DFT, which in a few left the potential's cell as it was.", "The states at the Fermi level are averaged over about 0.1 eV.", "The formation energy is relative to hcp Zn, tetragonal In and α-Ga.", "Our list of phases has no other structure of this formula, so none was compared."], "structure": {"cell": {"a": 7.88, "c": 4.736}, "sites": [["Zn", "6h", 0.5459, 0.0918, 0.25], ["In", "2c", "1/3", "2/3", 0.25], ["Ga", "6h", 0.8857, 0.7714, 0.25]], "relaxed_in": "r²SCAN", "before_relaxation": {"source": "a calculated one from the Alexandria database", "space_group": "P6_3/mmc", "cell": {"a": 7.852, "c": 5.015}, "sites": [["Zn", "6h", 0.5458, 0.0916, 0.25], ["In", "2c", "1/3", "2/3", 0.25], ["Ga", "6h", 0.8869, 0.7738, 0.25]]}}, "values": {"formation_energy_eV_per_atom": 0.089, "energy_above_hull_meV_per_atom": 91, "cohesive_energy_eV_per_atom": 2.1, "band_gap_eV": 0.0, "states_at_fermi_level_per_eV_per_atom": 0.35, "unenhanced_sommerfeld_coefficient_mJ_per_K2_per_mol_of_atoms": 0.83, "density_g_per_cm3": 6.78, "volume_Å3_per_atom": 18.19, "magnetic_order": "none", "dimensions_of_bonding": 3, "is_polar": false, "nearest_neighbours_Å": {"Zn–Ga": 2.59, "Zn–In": 2.89}, "neighbours": {"Zn": "2 Ga at 2.59 Å, 4 Zn (2 at 2.68 and 2 at 2.86 Å) and 3 In (2 at 2.89 and 1 at 2.90 Å)", "In": "9 Zn (6 at 2.89 and 3 at 2.90 Å)", "Ga": "2 Zn at 2.59 Å and 6 Ga (2 at 2.70 and 4 at 2.84 Å)"}, "shortest_distances_of_other_pairs_Å": {"In–Ga": 3.81}, "lowest_mixture_of_other_formulas": [{"formula": "Ga", "share_of_atoms": 0.429}, {"formula": "Zn", "share_of_atoms": 0.357}, {"formula": "ZnIn2", "space_group": "Fm-3m", "share_of_atoms": 0.214, "formation_energy_eV_per_atom": -0.011, "structure_is_from": "Alexandria"}], "energy_above_that_mixture_meV_per_atom": 91}, "notes_on_the_results": {"notes": ["No lower state came from starting with parallel spins."]}, "run_times": {"relaxation_and_ground_state": ["The learned potential PET-MAD, first guess at the structure, which DFT may not use (14 atoms): 27 s on 4 vCPUs (AMD EPYC).", "r²SCAN single point, 5 runs (14 atoms): from 11 s (200 k-points, light settings) to 21 s (200 k-points, spin-polarised, light settings) on 4 vCPUs (AMD EPYC), summing to 83 s.", "r²SCAN relaxation, 2 runs (14 atoms): 5 s (200 k-points, 4 steps) and 9 s (539 k-points, 7 steps) on 16 vCPUs (AMD EPYC).", "r²SCAN single point with band energies (14 atoms, 225 k-points, bands at 108 k-points): 7 s on 16 vCPUs (AMD EPYC).", "Together these used 13 vCPU-minutes."]}}